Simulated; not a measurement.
{"formula": "LiPbAuSe2", "space_group": "P2/c", "property": "refractive index and optical absorption", "method": {"name": "r²SCAN+rVV10 by independent particles, moved to HSE06's gap, without excitons, local fields, phonons or spin–orbit coupling", "program": "dft", "known_error": "In our tests on 54 crystals with direct gaps over 1.2 eV, it missed the refractive index measured below the gap by 3% on average, while Abbe numbers were about a quarter too high, and absorption near the edge was often only half the measured."}, "notes": ["If p, d or f levels of Pb and Au form a band edge, spin–orbit coupling mixes them, which can shrink the spread between polarisations.", "The onsets share the error of HSE06's gap. In our tests on 56 compounds of Tl, Pb or Bi, HSE06 without spin–orbit coupling missed the measured gap by 0.5 eV on average, and was usually too wide.", "The remaining notes are on the crystal's structure and ground state.", "Without spin–orbit coupling, the gap in r²SCAN+rVV10 of a compound of Pb, Bi or Po can be far wider than the real one, as it is in PbTe and Bi₂Te₃.", "With spin–orbit coupling a gap in r²SCAN+rVV10 is usually too narrow, so it needn't be nearer the real one than the gap without."], "caution": "Some of these results are doubtful; see the notes after them.", "structure": {"cell": {"a": 7.103, "b": 4.722, "c": 7.427, "beta": 101.63}, "sites": [["Li", "2e", 0, 0.4854, 0.25], ["Pb", "2f", 0.5, 0.8655, 0.25], ["Au", "2a", 0, 0, 0], ["Se", "4g", 0.2688, 0.3233, 0.0385]], "relaxed_in": "r²SCAN+rVV10", "starting_structure": "a calculated one from the Alexandria database"}, "values": {"refractive_index_at_long_wavelengths": 3.02, "electronic_permittivity": 9.14, "refractive_index_at_589_nm": 3.49, "refractive_index_at_589_nm_by_polarisation": {"perpendicular to the ab plane": 3.28, "along a": 3.53, "along b": 3.65}, "birefringence_at_long_wavelengths": 0.242, "birefringence_at_589_nm": 0.371, "abbe_number": null, "onset_of_direct_absorption_at_1_per_μm_eV": 2.12, "onset_above_band_gap_eV": 1.19, "onset_of_direct_absorption_at_10_per_μm_eV": 2.62, "direct_absorption_at_589_nm_per_μm": 0.98, "efficiency_of_an_ideal_solar_cell_0.5_μm_thick_by_direct_absorption_percent": 7.6}, "ground_state": {"method": "r²SCAN+rVV10", "program": "dft", "energy_above_hull_meV_per_atom": 67, "magnetic_order": "none"}, "notes_on_the_results": {"notes": ["Every transition is moved up by 0.38 eV, which makes the least direct gap 1.85 eV, as in HSE06. The band gap in HSE06 is 0.93 eV, and without phonons nothing is absorbed between the two.", "The transition across r²SCAN+rVV10's least direct gap, at Γ, is allowed: its Kane energy 2|p|²/m is 1.45 eV, as a mean over polarisations.", "Some polarisation reaches 1 per μm at 1.86 eV, and at 2.49 eV all of them do, a spread of 0.62 eV. The first polarisation lies at 8° from c and the last nearly perpendicular to the bc plane, 88° apart.", "Up to 9 eV, the mean ε₂, smoothed by 0.1 eV, has a peak of 17 at 4.0 eV.", "Light of 589 nm lies above the direct gap, so the index there is the real part of a complex one, which we haven't tested and which can change fast with the wavelength. The mean index rises by 0.6486 from 656 to 486 nm, for an Abbe number of 3.8, which doesn't count, since the crystal absorbs at or near those wavelengths.", "Sunlight (AM1.5G) offers 51.7 mA/cm² above the band gap of 0.93 eV, of which a film 500 nm thick on a mirror, with no reflection at its front, absorbs 13.5 by direct transitions. With only the radiative loss of a perfect absorber with that gap, a film's efficiency would be 7.6%. With so indirect a gap a real film also absorbs with a phonon's help, as silicon does, and could be far more efficient.", "Spin–orbit coupling, which is left out, narrows the least direct gap by 0.24 eV, and may move the onsets by as much. The absorption at 589 nm could then be much stronger."]}, "run_times": {"this_property": ["HSE06 single point (10 atoms, 64 k-points): 14 s on 16 vCPUs (AMD EPYC).", "r²SCAN+rVV10 single point with independent-particle optics (10 atoms, 128 k-points, 114 bands, k·p interpolation between the k-points): 51 s on 4 vCPUs (AMD EPYC).", "r²SCAN+rVV10 single point with independent-particle optics (10 atoms, 128 k-points, 1 k-point for the optics, 16 empty bands): 24 s on 4 vCPUs (AMD EPYC).", "Together these used 8.7 vCPU-minutes."]}}